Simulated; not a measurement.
{"formula": "Li2SmSbS4", "space_group": "P2/m", "property": "refractive index and optical absorption", "method": {"name": "r²SCAN by independent particles, moved to HSE06's gap, without excitons, local fields, phonons or spin–orbit coupling", "program": "our DFT code", "known_error": "We have no test with 4f electrons held in the core, and in our tests on 54 other crystals with direct gaps over 1.2 eV, it missed the refractive index measured below the gap by 3% on average."}, "notes": ["If p, d or f levels of Sb form a band edge, spin–orbit coupling mixes them, which can shrink the spread between polarisations. The 4f electrons of Sm are held in the core, so every transition from or to them is missing, and the real crystal can absorb light below these onsets.", "The onsets share the error of HSE06's gap. In our tests on six semiconductors with 4f electrons in the core, HSE06's gap was narrower than the measured one, mostly an edge of absorption, by 0.35 eV on average and by up to 0.6.", "Coordinates of k are in the reciprocal axes of the conventional cell.", "The remaining notes are on the crystal's structure and ground state.", "Sm is calculated as trivalent, with its 4f electrons held in the core, so their moment and levels are left out. Its PAW file is pslibrary's, regenerated with an added f projector that was set by agreement with VASP.", "Sm's empty 4f level may really lie below the conduction band, and narrow the gap.", "The gap in r²SCAN is typically 20 to 30% too narrow, by our tests.", "The ground state's values with spin–orbit coupling are our DFT code's without it, plus the changes that VASP finds in r²SCAN, since our DFT code can't add it with our PAW files that hold 4f electrons in the core."], "values": {"refractive_index_at_long_wavelengths": 2.8, "electronic_permittivity": 7.86, "refractive_index_at_589_nm": 3.13, "refractive_index_at_589_nm_by_polarisation": {"nearly perpendicular to the bc plane": 2.95, "along b": 3.22, "at 6° from c": 3.22}, "birefringence_at_long_wavelengths": 0.187, "birefringence_at_589_nm": 0.276, "abbe_number": null, "onset_of_direct_absorption_at_1_per_μm_eV": 2.5, "onset_above_band_gap_eV": 0.58, "onset_of_direct_absorption_at_10_per_μm_eV": 3.14, "direct_absorption_at_589_nm_per_μm": 0, "efficiency_of_an_ideal_solar_cell_0.5_μm_thick_by_direct_absorption_percent": 9.1}, "structure": {"cell": {"a": 6.612, "b": 3.941, "c": 6.862, "beta": 110.22}, "sites": [["Li", "1a", 0, 0, 0], ["Li", "1f", 0, 0.5, 0.5], ["Sm", "1e", 0.5, 0.5, 0], ["Sb", "1g", 0.5, 0, 0.5], ["S", "2m", 0.2466, 0, 0.7435], ["S", "2n", 0.2454, 0.5, 0.2514]], "relaxed_in": "r²SCAN", "starting_structure": "a calculated one from the Alexandria database"}, "ground_state": {"method": "r²SCAN", "program": "our DFT code", "energy_above_hull_meV_per_atom": 30, "magnetic_order_without_4f_moments": "none"}, "notes_on_the_results": {"notes": ["Every transition is moved up by 0.34 eV, which makes the least direct gap 2.44 eV, as in HSE06. The band gap in HSE06 is 1.91 eV, and without phonons nothing is absorbed between the two.", "The transition across r²SCAN's least direct gap, at the zone-boundary point k = (0, 0, 0.5), is allowed: its Kane energy 2|p|²/m is 1.04 eV, as a mean over polarisations.", "Some polarisation reaches 1 per μm at 2.44 eV, and at 3.00 eV all of them do, a spread of 0.56 eV. The first polarisation lies nearly perpendicular to the ab plane and the last along b, 90° apart.", "Up to 9 eV, the mean ε₂, smoothed by 0.1 eV, has peaks of 12 at 3.4 eV, 12 at 4.0 eV, 13 at 4.7 eV and 7.6 at 7.1 eV.", "The mean index rises by 0.3870 from 656 to 486 nm, for an Abbe number of 5.5, which doesn't count, since the crystal absorbs at or near those wavelengths.", "Sunlight (AM1.5G) offers 16.6 mA/cm² above the band gap of 1.91 eV, of which a film 500 nm thick on a mirror, with no reflection at its front, absorbs 6.2 by direct transitions. With only the radiative loss of a perfect absorber with that gap, a film's efficiency would be 9.1%. With so indirect a gap a real film also absorbs with a phonon's help, as silicon does, and could be far more efficient."]}, "run_times": {"this_property": ["Our DFT code, HSE06 single point with band energies (8 atoms, 54 k-points, bands at 6 k-points): 73 s on 16 vCPUs (Intel Xeon).", "Our DFT code, r²SCAN single point with independent-particle optics (8 atoms, 96 k-points, 24-point k-mesh for the optics, 66 bands, k·p interpolation between the k-points): 42 s on 4 vCPUs (Intel Xeon).", "Our DFT code, r²SCAN single point with independent-particle optics (8 atoms, 96 k-points, 1 k-point for the optics, 19 empty bands): 11 s on 4 vCPUs (AMD EPYC).", "Together these used 23 vCPU-minutes."]}}